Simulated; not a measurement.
{"formula": "MgPtTaO6", "space_group": "P4_2nm", "property": "phonon spectrum", "method": {"name": "harmonic phonons by finite displacements in r²SCAN", "program": "The DFT code for the forces and phonopy 4.13 for the dynamical matrices, with our own scripts for the force constants, their interpolation and the sums", "known_error": "In our tests on crystals that r²SCAN makes magnetic metals, the highest optical frequency at Γ, without any longitudinal shift, was typically 4% from the measured one and at worst 19% (12 crystals), but it gave a stable ferromagnet (hcp Co) a large imaginary mode in two programs. Those tests had phonopy's usual interpolation, and not this one, which hasn't been tested against measurement. It's least sure for the softest sound waves, which it can make too stiff or too soft, and so for the displacements, above all in layers, chains or molecules."}, "notes": ["The force constants are from frozen waves at 6 distinct wavevectors, on a superlattice that is at least 9 Å across.", "The electrons are smeared by 0.15 eV, which weakens any anomaly that comes from the Fermi surface.", "On a superlattice under 10 Å across the displacements may be off by 5% or more, since it has few of the long waves on which they rest.", "The sums over the modes are given whether or not the crystal survives to each temperature, and leave out anharmonicity, thermal expansion, the electrons' part and the spins' part.", "The k-points can move a metal's low modes far: in our tests a denser mesh raised one by half in one metal, and made a large imaginary one real in another.", "The spectrum is that of this magnetic state, and weak moments that the real metal lacks could hide an instability.", "An instability that the Fermi surface causes between the calculated wavevectors could be missed, as could a weak one to a uniform strain.", "The Debye temperature is that of a Debye spectrum with the same mean frequency, and can lie far from the usual one, which rests on the sound waves.", "The values leave out spin–orbit coupling.", "The remaining notes are on the crystal's structure and ground state.", "Without a U, r²SCAN can turn an insulating oxide or halide with moments into a metal.", "r²SCAN can give a metal moments that are too large, or that the real one lacks, and can choose the wrong order."], "caution": "Some of these results are doubtful; see the notes after them.", "structure": {"cell": {"a": 4.663, "c": 9.233}, "sites": [["Mg", "2a", 0, 0, 0], ["Pt", "2a", 0, 0, 0.3316], ["Ta", "2a", 0, 0, 0.669], ["O", "4c", 0.1888, 0.1888, 0.4996], ["O", "4c", 0.1979, 0.1979, 0.1715], ["O", "4c", 0.2036, 0.2036, 0.8243]], "relaxed_in": "r²SCAN", "starting_structure": "a calculated one from the Alexandria database"}, "values": {"has_imaginary_modes": false, "highest_frequency_cm-1": 817, "optical_frequencies_at_gamma_cm-1": [77, 77, 115, 126, 136, 136, 158, 158, 185, 186, 187, 248, 248, 267, 267, 281, 302, 302, 325, 325, 325, 333, 333, 351, 356, 388, 397, 406, 406, 419, 435, 438, 438, 479, 479, 487, 491, 533, 533, 551, 553, 592, 592, 615, 615, 638, 640, 668, 671, 810, 817], "frequencies_at_zone_boundary_cm-1": {"Z": [46, 46, 55, 55, 111, 111, 140, 140, 147, 147, 161, 161, 174, 174, 249, 249, 272, 272, 295, 295, 307, 307, 320, 320, 336, 336, 350, 350, 393, 393, 402, 402, 438, 438, 441, 441, 477, 477, 489, 489, 537, 537, 552, 552, 588, 588, 616, 616, 636, 636, 670, 670, 814, 814], "M": [70, 70, 76, 76, 100, 100, 128, 128, 151, 151, 193, 193, 229, 229, 257, 257, 266, 266, 280, 280, 290, 290, 321, 321, 344, 344, 350, 350, 367, 367, 425, 425, 427, 427, 454, 454, 475, 475, 489, 489, 533, 533, 570, 570, 596, 596, 612, 612, 633, 633, 662, 662, 810, 810], "A": [71, 71, 78, 78, 105, 116, 116, 130, 157, 157, 178, 185, 234, 234, 249, 261, 261, 266, 283, 283, 290, 292, 314, 327, 331, 348, 348, 350, 370, 370, 425, 428, 428, 437, 451, 451, 459, 482, 489, 489, 537, 539, 572, 572, 590, 590, 615, 615, 627, 638, 655, 666, 808, 812], "X": [82, 82, 112, 112, 119, 119, 136, 136, 152, 152, 182, 182, 214, 214, 248, 248, 265, 265, 295, 295, 297, 297, 309, 309, 327, 327, 361, 361, 391, 391, 398, 398, 435, 435, 453, 453, 465, 465, 511, 511, 520, 520, 595, 595, 609, 609, 630, 630, 638, 638, 650, 650, 808, 808], "R": [89, 89, 110, 110, 120, 120, 142, 142, 161, 161, 177, 177, 204, 204, 248, 248, 272, 272, 290, 290, 295, 295, 308, 308, 325, 325, 362, 362, 391, 391, 406, 406, 429, 429, 456, 456, 467, 467, 496, 496, 536, 536, 591, 591, 608, 608, 629, 629, 640, 640, 649, 649, 808, 808]}, "dispersion_cm-1": {"(ζ, 0, 0)": {"ζ = 0": [0, 0, 0, 77, 77, 115, 126, 136, 136, 158, 158, 185, 186, 187, 248, 248, 267, 267, 281, 302, 302, 325, 325, 325, 333, 333, 351, 356, 388, 397, 406, 406, 419, 435, 438, 438, 479, 479, 487, 491, 533, 533, 551, 553, 592, 592, 615, 615, 637, 640, 668, 671, 809, 817], "ζ = 1/4*": [54, 75, 86, 87, 96, 123, 134, 135, 146, 155, 162, 191, 191, 204, 247, 260, 260, 265, 286, 295, 301, 318, 318, 323, 325, 326, 356, 359, 382, 396, 399, 416, 419, 431, 448, 458, 462, 470, 498, 501, 528, 535, 566, 576, 600, 600, 623, 623, 635, 637, 659, 665, 805, 813], "ζ = 1/2": [82, 82, 112, 112, 119, 119, 136, 136, 152, 152, 182, 182, 214, 214, 248, 248, 265, 265, 295, 295, 297, 297, 309, 309, 327, 327, 361, 361, 391, 391, 398, 398, 435, 435, 453, 453, 465, 465, 511, 511, 520, 520, 595, 595, 609, 609, 630, 630, 638, 638, 650, 650, 808, 808]}, "(ζ, ζ, 0)": {"ζ = 0": [0, 0, 0, 77, 77, 115, 126, 136, 136, 158, 158, 185, 186, 187, 248, 248, 267, 267, 281, 302, 302, 325, 325, 325, 333, 333, 351, 356, 388, 397, 406, 406, 419, 435, 438, 438, 479, 479, 487, 491, 533, 533, 551, 553, 592, 592, 615, 615, 637, 640, 668, 671, 809, 817], "ζ = 1/4*": [53, 68, 79, 97, 117, 119, 138, 139, 152, 154, 187, 192, 196, 214, 241, 245, 268, 270, 286, 287, 299, 308, 312, 323, 328, 337, 349, 368, 374, 391, 399, 419, 420, 436, 455, 456, 459, 485, 485, 507, 529, 536, 554, 591, 599, 611, 617, 628, 634, 635, 649, 662, 804, 811], "ζ = 1/2": [70, 70, 76, 76, 100, 100, 128, 128, 151, 151, 193, 193, 229, 229, 257, 257, 266, 266, 280, 280, 290, 290, 321, 321, 344, 344, 350, 350, 367, 367, 425, 425, 427, 427, 454, 454, 475, 475, 489, 489, 533, 533, 570, 570, 596, 596, 612, 612, 633, 633, 662, 662, 810, 810]}, "(0, 0, ζ)": {"ζ = 0": [0, 0, 0, 77, 77, 115, 126, 136, 136, 158, 158, 185, 186, 187, 248, 248, 267, 267, 281, 302, 302, 325, 325, 325, 333, 333, 351, 356, 388, 397, 406, 406, 419, 435, 438, 438, 479, 479, 487, 491, 533, 533, 551, 553, 592, 592, 615, 615, 637, 640, 668, 671, 809, 817], "ζ = 1/4*": [27, 27, 60, 69, 69, 124, 130, 139, 139, 159, 159, 173, 177, 183, 249, 249, 269, 269, 290, 299, 299, 320, 322, 322, 335, 335, 350, 354, 390, 396, 404, 404, 427, 438, 440, 440, 478, 478, 487, 490, 535, 535, 552, 552, 590, 590, 615, 615, 637, 638, 669, 671, 811, 816], "ζ = 1/2": [46, 46, 55, 55, 111, 111, 140, 140, 147, 147, 161, 161, 174, 174, 249, 249, 272, 272, 295, 295, 307, 307, 320, 320, 336, 336, 350, 350, 393, 393, 402, 402, 438, 438, 441, 441, 477, 477, 489, 489, 537, 537, 552, 552, 588, 588, 616, 616, 636, 636, 670, 670, 814, 814]}}, "density_of_states": {"bin_width_cm-1": 50, "percent_of_modes": [0, 7, 9, 8, 5, 11, 9, 7, 8, 9, 5, 5, 10, 3, 0, 0, 4]}, "mean_frequency_cm-1": 375, "mean_frequency_by_element_cm-1": {"Mg": 315, "Pt": 208, "Ta": 133, "O": 454}, "debye_temperature_of_the_mean_frequency_K": 720, "widest_gap_cm-1": 133, "branch_groups": [{"branches": 40, "range_cm-1": [0, 511], "kinetic_energy_percent": {"O": 56, "Ta": 15, "Mg": 15, "Pt": 14}}, {"branches": 12, "range_cm-1": [520, 671], "kinetic_energy_percent": {"O": 95}}, {"branches": 2, "range_cm-1": [804, 817], "kinetic_energy_percent": {"O": 98}}], "zero_point_energy_meV_per_atom": 69.8, "vibrational_free_energy_meV_per_atom": {"50 K": 70, "100 K": 68, "200 K": 60, "298 K": 45, "600 K": -36, "1000 K": -199}, "vibrational_entropy_J_per_K_mol_atoms": {"50 K": 1.1, "100 K": 4.2, "200 K": 11.4, "298 K": 18.1, "600 K": 32.9, "1000 K": 44.9}, "isochoric_heat_capacity_J_per_K_mol_atoms": {"50 K": 2.5, "100 K": 6.9, "200 K": 14.4, "298 K": 18.7, "600 K": 23.0, "1000 K": 24.2}, "isochoric_specific_heat_at_298_K_J_per_g_K": 0.338, "mean_on_site_force_constant_N_per_m": {"Mg": 153, "Pt": 735, "Ta": 256, "O": 222}, "rms_displacement_along_one_axis_at_298_K_Å": {"Mg": 0.072, "Pt": 0.05, "Ta": 0.065, "O": 0.075}, "rms_displacement_along_one_axis_at_0_K_Å": {"Mg": 0.049, "Pt": 0.024, "Ta": 0.03, "O": 0.054}, "rms_displacement_by_axis_at_298_K_Å": {"Mg": {"c": 0.063, "perpendicular to c": 0.075}, "Pt": {"c": 0.047, "perpendicular to c": 0.052}, "Ta": {"c": 0.059, "perpendicular to c": 0.067}, "O": {"c": 0.069, "perpendicular to c": 0.077}}}, "ground_state": {"method": "r²SCAN", "program": "dft", "energy_above_hull_meV_per_atom": 78, "magnetic_order": "ferromagnetic"}, "notes_on_the_results": {"notes": ["For the interpolation, each force constant is shared among its pair's periodic images, with weights that fall as the seventh power of their distance, and the shares are then adjusted to meet Born and Huang's conditions of rotational invariance and zero stress. That leaves the modes at the superlattice's own wavevectors as they were calculated.", "The zone's boundary is listed only where a wave doubles the cell. The softest mode there has 53% of its kinetic energy on Ta, 32% on Pt and 13% on O, and moves the atoms mostly perpendicular to c. Ta moves furthest.", "It's calculated as a metal, without LO–TO splitting, so if the real crystal has a gap, the top of each band of modes may be too low.", "The forces are those of its calculated ferromagnetic order at 0 K.", "The dispersion's lines are in the reciprocal axes of the conventional cell, and run from Γ up to the wave that doubles the primitive cell. A point with * is interpolated, which is least sure for the lowest branches, and can make a real mode imaginary, or an imaginary one real. On a superlattice under 10 Å across, a low mode with * can be off by half or more, as one was in our test of HfVGe.", "The remaining notes are on the crystal's structure and ground state.", "Spin–orbit coupling takes the ground state's density of states at the Fermi level from 0.27 to 0.47 per eV per atom.", "Spin–orbit coupling takes the ground state's largest spin moment from 0.29 to 0.20 μB."]}, "run_times": {"this_property": ["r²SCAN single point, 74 runs (spin-polarised): from 22 s (18 atoms, 256 k-points) to 3.9 min (36 atoms, 128 k-points) on 16 vCPUs, summing to 1.8 h.", "phonopy, phonon spectrum and thermal properties from given force constants (18 atoms): 2 s on 4 vCPUs (AMD EPYC).", "phonopy, phonon spectrum and thermal properties from given force constants (18 atoms): 3 s on 1 vCPU (Intel Xeon).", "phonopy, phonon density of states from given force constants (18 atoms): 1 s on 1 vCPU (Intel Xeon).", "phonopy, phonon dispersion from given force constants (18 atoms): 1 s on 1 vCPU (Intel Xeon).", "Together these used 29 vCPU-hours."]}}